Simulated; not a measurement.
{"material": "amorphous SiO₂/largely crystalline HfO₂ with an oxide layer of 75% Dy and 25% Zr", "family": "dipole layers between amorphous silica and largely crystalline hafnia", "design": {"dopant": "Dy", "codopant": "Zr", "share": 25}, "added_cations_1e14_per_cm2": {"Dy": 5.44, "Zr": 1.81}, "method": "Learned potentials made this structure. NEP89 quenched the two films, and PET-MAD relaxed them, and then, with every mass set to 25 u, melted the middle of the stack at 5000 K, held it at 3200 K for 4.5 ps, cooled it to 1400 K in 9 ps and then to 100 K, and relaxed it. r²SCAN in our DFT code at 500 eV (PAW, Γ point, dipole correction) then relaxed it for up to 12 steps, towards 0.12 eV/Å. Atoms tagged 0 stayed where the potentials put them, and those tagged 2 moved as one body. The undoped stacks' and crystalline oxides' values were calculated beforehand in our DFT code, with the same PAW files. A threshold shift is the vacuum step of a blank, which is the same stack with a layer of HfO₂, less this stack's. The learned potential is poor for open 4f shells, so it melted Y in place of Dy, and only the DFT relaxation tells the two apart. There Dy is trivalent, with its 4f electrons held in the core, so their levels are left out of the gap.", "check_against_measurements": "This method missed its check: for six elements, differences between mean shifts were 0.32 V off, where 0.25 was allowed and predicting no change gives 0.44. That supports a large change's direction, and not its size. The other quantities are unchecked. Measured with Dy alone, in other stacks: about −0.25 V from a 1 nm cap, of which an unknown share reached the interface (Van Elshocht et al., Journal of Vacuum Science and Technology B 27, 209, 2009). No measured shift was compared for Zr.", "limits": "There is no silicon channel, gate metal or fixed charge, and the layer was put at the interface by hand. The potentials have no explicit long-range electrostatics. PET-MAD's energies favour large dipoles more than r²SCAN's do, so it probably exaggerates differences between layers. The slab's free faces can set its gap. The melt's height is fixed by an assumed volume for each oxide, which the added thickness mostly repeats.", "note": "This is one small glass. Its step scatters from glass to glass by 0.6 to 1.2 V, depending on the layer, so only the mean of many is a prediction. A state's shares are as our DFT code divides it among the atoms, and another division would give other shares.", "caution": "Some of these results are doubtful; see the notes after them.", "zero_of_the_shifts": "The blank only adds HfO₂ to HfO₂, which should shift nothing, yet its vacuum step lies 0.26 ± 0.05 V from that of the stack with no layer, for an unknown cause. So the zero of these shifts is unsure by about that much, and those from the blank were mostly more negative than the measured ones.", "threshold_shift_of_all_cells_V": {"mean": -0.361, "standard_error": 0.074, "cells": 127, "mean_from_the_stack_with_no_layer": -0.1}, "r2SCAN": {"vacuum_step_hafnia_less_silica_eV": -0.506, "slab_gap_eV": 4.102, "highest_filled_state_shares": {"O": 0.93, "Si": 0.0, "Hf": 0.01, "Dy": 0.05, "Zr": 0.0}, "lowest_empty_state_shares": {"O": 0.34, "Si": 0.01, "Hf": 0.08, "Dy": 0.06, "Zr": 0.51}, "threshold_shift_V": -1.184, "largest_force_left_eV_per_angstrom": 0.118, "dopants": {"Dy": {"effective_coordination_number": 5.22, "oxygen_bond_angstrom": 2.265, "share_of_its_oxygens_on_Si": 0.35, "share_of_its_oxygens_on_Hf": 0.62}, "Zr": {"effective_coordination_number": 5.31, "oxygen_bond_angstrom": 2.105, "share_of_its_oxygens_on_Si": 0.45, "share_of_its_oxygens_on_Hf": 0.45}}, "Si_O_Si_bridges": 43, "oxygens_on_one_Si": 10, "O_O_bonds": 0}, "structure_from_the_learned_potentials": {"cell_angstrom": [10.5, 10.5, 29.0], "elements": "O O O O O O O O O Si O O Si Si O Si Si Si O O O O O O O Si O O O O O Si O O O O O O O O O O Si Si Si O Si O O O Si O O O Si Si O O Si Si Si O Si O Si Si O O Si O Si Si O Hf O O O O O O O Hf Hf O O O Hf Hf O Hf O O O Hf Hf O Hf O O O Hf O O O O O O Hf O O O O Hf O O Hf O Hf Hf O O O O Hf O Hf O O O O O Hf O Hf Hf O Hf Hf O Hf O Hf O O O O O O Dy Dy O O Dy O O O Dy O O Dy Zr O Dy O Zr", "tags": "100100010010101110101101110110001101111000110010000000101110111110110000222121121221112121122211111112121211212221111122122112111222221221222122111111111111111111111", "positions_angstrom": [[3.263, 1.572, 10.276], [7.977, 2.748, 6.889], [0.426, 9.484, 7.472], [1.9, 7.954, 11.687], [2.584, 2.646, 5.762], [4.185, 0.449, 6.223], [9.515, 9.741, 5.285], [1.634, 5.863, 9.918], [2.039, 4.202, 7.788], [7.746, 1.691, 8.085], [10.32, 10.093, 12.412], [6.371, 1.012, 7.628], [2.008, 0.898, 9.513], [0.568, 9.525, 5.845], [10.238, 2.23, 13.262], [5.264, 5.0, 9.717], [1.52, 6.349, 11.473], [9.56, 9.828, 8.259], [6.101, 0.023, 10.215], [1.297, 8.131, 5.348], [8.65, 6.049, 10.129], [2.088, 9.832, 9.902], [8.597, 4.931, 5.648], [7.76, 6.768, 12.377], [7.458, 2.211, 9.585], [4.194, 2.461, 11.25], [0.085, 3.268, 6.26], [0.977, 6.511, 15.149], [9.718, 4.585, 14.513], [8.351, 9.051, 7.504], [9.152, 0.88, 8.089], [5.559, 10.349, 6.881], [1.85, 4.023, 14.923], [10.439, 6.392, 11.998], [2.138, 6.81, 7.524], [0.537, 1.252, 10.247], [9.62, 9.569, 9.853], [5.796, 1.997, 11.686], [3.524, 2.562, 12.692], [9.245, 4.48, 8.232], [2.243, 1.184, 7.914], [7.773, 6.522, 7.599], [8.93, 5.866, 11.7], [6.339, 7.206, 11.682], [9.147, 3.828, 6.723], [1.614, 5.299, 5.465], [0.576, 4.934, 15.334], [8.038, 7.598, 5.262], [1.598, 0.23, 5.512], [6.657, 4.666, 8.859], [1.607, 3.85, 6.27], [4.051, 5.562, 8.782], [10.165, 6.702, 6.628], [6.602, 9.758, 5.741], [6.937, 1.257, 10.771], [1.216, 6.734, 6.188], [2.447, 5.533, 12.439], [5.468, 7.97, 12.841], [5.551, 9.1, 9.684], [2.69, 1.112, 6.345], [9.214, 3.455, 13.461], [5.601, 5.905, 11.028], [9.958, 0.212, 10.975], [6.657, 8.088, 10.313], [2.882, 9.123, 11.123], [8.066, 5.465, 8.779], [4.572, 3.688, 10.316], [8.393, 0.836, 11.476], [8.619, 6.443, 6.226], [5.19, 9.317, 8.113], [2.451, 5.576, 8.536], [8.099, 9.102, 5.892], [5.748, 3.909, 21.92], [4.279, 7.409, 23.308], [2.983, 2.162, 23.683], [3.311, 10.128, 17.648], [5.425, 9.159, 23.733], [7.252, 5.714, 19.96], [10.024, 7.224, 19.099], [8.278, 3.91, 21.73], [6.374, 0.158, 17.949], [6.865, 5.659, 22.211], [1.614, 2.162, 22.208], [1.755, 2.291, 20.095], [7.464, 4.259, 17.59], [6.142, 2.259, 16.23], [1.616, 9.161, 22.206], [0.4, 6.967, 17.399], [0.177, 2.159, 23.734], [2.574, 0.475, 19.395], [7.496, 7.354, 17.638], [2.984, 9.164, 23.68], [2.982, 5.665, 23.682], [4.279, 0.409, 23.31], [8.069, 3.825, 19.526], [5.33, 9.415, 15.9], [3.217, 3.849, 19.596], [10.274, 2.408, 16.349], [9.956, 4.102, 19.415], [4.477, 5.348, 19.334], [4.776, 0.956, 17.038], [3.029, 7.411, 21.723], [2.185, 9.082, 20.044], [5.424, 5.658, 23.733], [0.976, 0.926, 18.206], [8.233, 5.662, 23.687], [6.963, 2.213, 20.135], [8.101, 2.703, 16.429], [0.498, 3.912, 21.921], [4.052, 1.879, 18.766], [0.5, 7.411, 21.92], [0.177, 9.161, 23.733], [9.53, 7.41, 23.313], [2.282, 3.814, 17.898], [0.1, 4.976, 16.914], [3.766, 8.28, 16.71], [8.928, 9.836, 18.167], [10.301, 0.223, 16.769], [4.278, 3.908, 23.311], [8.279, 0.411, 21.729], [0.072, 8.67, 16.445], [8.235, 2.163, 23.688], [8.28, 7.41, 21.729], [0.517, 3.051, 18.158], [2.021, 5.581, 20.1], [6.866, 2.161, 22.213], [3.942, 1.091, 15.05], [6.54, 0.168, 13.66], [3.074, 8.484, 14.742], [3.028, 0.411, 21.724], [5.751, 0.411, 21.921], [9.531, 0.409, 23.312], [0.5, 0.411, 21.917], [1.614, 5.662, 22.207], [3.193, 7.19, 19.654], [5.425, 2.16, 23.738], [6.867, 9.16, 22.21], [7.709, 0.44, 19.368], [5.753, 7.41, 21.92], [9.529, 3.91, 23.315], [8.234, 9.163, 23.686], [8.169, 7.497, 19.539], [3.026, 3.911, 21.727], [0.176, 5.661, 23.736], [8.818, 9.04, 14.435], [3.312, 10.045, 12.393], [0.799, 0.182, 14.984], [8.783, 4.296, 12.134], [3.518, 5.65, 14.314], [7.488, 9.187, 16.453], [4.523, 6.521, 16.144], [8.7, 2.031, 18.314], [5.543, 2.475, 14.056], [4.202, 8.555, 10.387], [5.157, 4.462, 14.245], [7.143, 9.131, 20.131], [1.873, 1.935, 14.132], [7.927, 2.732, 14.206], [8.457, 0.665, 15.842], [5.84, 5.887, 17.729], [4.698, 9.574, 13.868], [4.724, 7.81, 18.502], [0.655, 8.627, 14.192], [2.261, 7.306, 17.814], [8.599, 0.332, 13.739]]}, "structure_after_r2SCAN": {"cell_angstrom": [10.5, 10.5, 29.0], "elements": "O O O O O O O O O Si O O Si Si O Si Si Si O O O O O O O Si O O O O O Si O O O O O O O O O O Si Si Si O Si O O O Si O O O Si Si O O Si Si Si O Si O Si Si O O Si O Si Si O Hf O O O O O O O Hf Hf O O O Hf Hf O Hf O O O Hf Hf O Hf O O O Hf O O O O O O Hf O O O O Hf O O Hf O Hf Hf O O O O Hf O Hf O O O O O Hf O Hf Hf O Hf Hf O Hf O Hf O O O O O O Dy Dy O O Dy O O O Dy O O Dy Zr O Dy O Zr", "tags": "100100010010101110101101110110001101111000110010000000101110111110110000222121121221112121122211111112121211212221111122122112111222221221222122111111111111111111111", "positions_angstrom": [[3.392, 1.435, 10.248], [7.977, 2.748, 6.889], [0.426, 9.484, 7.472], [2.011, 7.899, 11.687], [2.584, 2.646, 5.762], [4.185, 0.449, 6.223], [9.515, 9.741, 5.285], [1.619, 5.846, 9.896], [2.039, 4.202, 7.788], [7.746, 1.691, 8.085], [10.458, 9.986, 12.315], [6.371, 1.012, 7.628], [2.09, 0.838, 9.5], [0.568, 9.525, 5.845], [10.672, 2.19, 13.007], [5.257, 4.947, 9.701], [1.606, 6.301, 11.455], [9.56, 9.828, 8.259], [6.399, -0.132, 10.154], [1.297, 8.131, 5.348], [8.734, 6.016, 10.107], [2.136, 9.768, 9.898], [8.597, 4.931, 5.648], [7.823, 6.625, 12.338], [7.497, 2.217, 9.58], [4.316, 2.361, 11.2], [0.085, 3.268, 6.26], [1.247, 6.33, 14.98], [10.004, 4.328, 14.487], [8.351, 9.051, 7.504], [9.152, 0.88, 8.089], [5.559, 10.349, 6.881], [2.229, 3.904, 14.747], [10.534, 6.382, 12.005], [2.138, 6.81, 7.524], [0.629, 1.228, 10.185], [9.669, 9.539, 9.833], [5.904, 1.862, 11.609], [3.718, 2.478, 12.66], [9.245, 4.48, 8.232], [2.243, 1.184, 7.914], [7.773, 6.522, 7.599], [9.048, 5.799, 11.668], [6.414, 7.074, 11.624], [9.147, 3.828, 6.723], [1.614, 5.299, 5.465], [0.928, 4.744, 15.186], [8.038, 7.598, 5.262], [1.598, 0.23, 5.512], [6.657, 4.666, 8.859], [1.607, 3.85, 6.27], [4.051, 5.562, 8.782], [10.165, 6.702, 6.628], [6.602, 9.758, 5.741], [7.093, 1.174, 10.737], [1.216, 6.734, 6.188], [2.585, 5.474, 12.349], [5.571, 7.865, 12.751], [5.656, 9.022, 9.649], [2.69, 1.112, 6.345], [9.553, 3.292, 13.296], [5.595, 5.786, 11.05], [10.087, 0.183, 10.924], [6.689, 7.89, 10.197], [2.962, 9.102, 11.128], [8.066, 5.465, 8.779], [4.625, 3.58, 10.227], [8.572, 0.85, 11.421], [8.619, 6.443, 6.226], [5.19, 9.317, 8.113], [2.451, 5.576, 8.536], [8.099, 9.102, 5.892], [6.326, 3.619, 21.723], [4.857, 7.119, 23.11], [3.561, 1.872, 23.485], [3.814, 9.872, 17.494], [6.003, 8.869, 23.536], [7.792, 5.424, 19.769], [10.543, 6.978, 18.936], [8.856, 3.62, 21.533], [6.865, -0.108, 17.79], [7.443, 5.369, 22.014], [2.192, 1.872, 22.01], [2.29, 2.02, 19.897], [7.974, 4.006, 17.402], [6.583, 2.059, 16.069], [2.194, 8.871, 22.008], [0.859, 6.767, 17.21], [0.754, 1.869, 23.537], [3.072, 0.191, 19.212], [8.006, 7.06, 17.458], [3.562, 8.874, 23.483], [3.56, 5.375, 23.484], [4.856, 0.119, 23.113], [8.617, 3.553, 19.332], [5.761, 9.209, 15.736], [3.759, 3.551, 19.399], [10.816, 2.155, 16.107], [10.502, 3.78, 19.245], [5.006, 5.052, 19.122], [5.277, 0.7, 16.896], [3.606, 7.121, 21.526], [2.713, 8.795, 19.857], [6.001, 5.368, 23.536], [1.483, 0.658, 18.001], [8.811, 5.372, 23.489], [7.523, 1.941, 19.935], [8.572, 2.485, 16.225], [1.076, 3.621, 21.724], [4.587, 1.597, 18.622], [1.077, 7.121, 21.723], [0.755, 8.871, 23.536], [10.107, 7.12, 23.116], [2.836, 3.51, 17.679], [0.591, 4.743, 16.796], [4.254, 8.014, 16.566], [9.402, 9.569, 17.985], [10.722, 0.004, 16.617], [4.855, 3.618, 23.114], [8.857, 0.12, 21.531], [0.451, 8.458, 16.27], [8.813, 1.872, 23.49], [8.858, 7.119, 21.531], [1.058, 2.79, 17.946], [2.559, 5.279, 19.894], [7.444, 1.871, 22.016], [4.344, 0.871, 14.916], [6.79, 0.002, 13.466], [3.42, 8.267, 14.674], [3.606, 0.121, 21.527], [6.328, 0.121, 21.724], [10.109, 0.119, 23.114], [1.078, 0.12, 21.72], [2.192, 5.372, 22.01], [3.698, 6.891, 19.463], [6.003, 1.87, 23.54], [7.444, 8.87, 22.013], [8.221, 0.162, 19.194], [6.33, 7.12, 21.722], [10.106, 3.62, 23.117], [8.812, 8.873, 23.488], [8.686, 7.21, 19.358], [3.604, 3.621, 21.529], [0.754, 5.371, 23.538], [9.086, 8.794, 14.302], [3.358, 9.996, 12.419], [1.169, -0.066, 14.81], [9.023, 4.218, 12.064], [3.875, 5.506, 14.124], [7.932, 8.897, 16.312], [4.987, 6.27, 15.949], [9.218, 1.755, 18.058], [5.858, 2.321, 13.944], [4.302, 8.587, 10.402], [5.517, 4.318, 13.99], [7.674, 8.85, 19.937], [2.111, 1.78, 14.062], [8.299, 2.466, 13.997], [8.851, 0.44, 15.684], [6.339, 5.616, 17.521], [4.878, 9.5, 13.814], [5.238, 7.525, 18.321], [0.922, 8.431, 14.025], [2.725, 7.074, 17.631], [8.79, 0.096, 13.619]]}, "notes_on_the_results": {"known_limit": "Where our DFT code holds a lanthanide's 4f shell in the core, it uses pslibrary's PAW files with an added f projector. That projector was set by agreement with VASP, so a repeat in VASP isn't wholly independent. "}, "run_times": ["melt and quench of 2 cells with the learned potential PET-MAD, 64 runs (165 atoms): 3,005 to 5,240 s each on 4 vCPUs (AMD EPYC).", "r²SCAN relaxation in our DFT code, 128 runs (165 atoms): 149 to 958 s each on 16 vCPUs (AMD EPYC, Intel Xeon).", "HSE06 single point in our DFT code, 4 runs (165 atoms): 611 to 1,019 s each on 16 vCPUs (AMD EPYC, Intel Xeon)."]}